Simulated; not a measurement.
{"material": "Pnma YAlO₃(001) on P4₂/mnm IrO₂(100)", "what": "A dielectric film's permittivity, and the inverse capacitance of its ideal interface, calculated in r²SCAN+rVV10", "check_against_measurements": "The interface capacitance from this method failed its check against measurements, so it is only an ideal, abrupt interface's and shouldn't be taken for a real device's. On six measured capacitors it did worse than guessing, being about 60 m²/F too low for two of amorphous Al₂O₃, for which sapphire stood in, and from 7 too low to 9 too high for the others. The permittivities were far better than guessing, but also missed the bars that were set beforehand: the static one through a few crystals with soft modes, and the electronic one narrowly.", "cell": {"method": "Both lattices are from r²SCAN+rVV10 in VASP, and the electrode is strained to fit the film. This is the pair's smallest fit, whose faces needn't be those that would grow. The learned potential PET-MAD, with D3's dispersion, relaxed 48 placings and chose the endings and how the two lie. r²SCAN+rVV10 in our DFT code then relaxed the stack to 0.01 eV/Å, within any symmetry that it nearly had, and with the electrode's last 3 Å held where that potential left it. The DFT runs have no spin. It wasn't searched for unstable modes, and nothing tests whether the two would react.", "film": {"bulk_lattice_lengths_A": [5.308, 7.359, 5.168], "atoms": 90, "thickness_between_outer_atoms_A": 22.7, "plane_at_the_interface_before_relaxing": "2 O"}, "electrode": {"bulk_lattice_lengths_A": [4.47, 4.47, 3.159], "atoms": 54, "thickness_between_outer_atoms_A": 13.9, "plane_at_the_interface_before_relaxing": "3 O", "strain_in_the_plane": "−3.0% and −4.9%"}, "shortest_distance_across": "1.90 Å, from the electrode's O to the film's Al"}, "definitions": "The permittivity is along the film's normal. For a film of thickness t, 1/C per area is t/(ε ε₀) plus this one interface's inverse capacitance, and a capacitor's other interface adds its own. t counts from where the film would begin if all its atoms had the density of its middle, and each Å by which that plane is moved into the film adds 11.29/ε m²/F. A negative value only means that the film acts thinner than t. The added oxide thickness is the same quantity in Å of SiO₂. The electrode's imperfect screening is included. A small part of that, the Fermi level's rise within its bands, was worked out from its levels outside the program. Here t counts from 0.30 Å above the electrode's highest atom. Our DFT code's own output counts t from the input's dielectric_boundary, midway between the two sides, and lacks that small part, so it prints another value.", "with_relaxed_ions": {"method": "r²SCAN+rVV10, on 5×4 k-points with 0.15 eV of Gaussian smearing. A charged sheet over the film draws in 3×10¹² electrons per cm², and the values come from a straight line through the potential's change in the film. The ions relax in its field, at 0 K, with the film free along its normal and in shear but clamped in its plane. Constant forces cancel those that the first relaxation left.", "program": "Our DFT code (PAW, 500 eV)", "known_error": "The permittivity was a median of 4% from measurements at room temperature, on 39 crystals, but four of the five measured above 30 came out 18 to 110% too high. The inverse capacitance failed its check, and in trials on about 40 stacks a thicker film, a tighter relaxation or an electrode's finer k-mesh moved it by up to 0.8 m²/F, but for one that then fell into another structure.", "errors_from_the_lines_bend_and_any_leak_alone": {"permittivity": 0.06, "inverse_capacitance_m2_per_F": 0.02}, "static_permittivity": 17.2, "inverse_interface_capacitance_m2_per_F": 1.4, "added_oxide_thickness_A": 0.5}, "with_frozen_ions": {"method": "r²SCAN+rVV10, on 5×4 k-points with 0.15 eV of Gaussian smearing. A charged sheet over the film draws in 3×10¹² electrons per cm², and the values come from a straight line through the potential's change in the film. The ions are frozen.", "program": "Our DFT code (PAW, 500 eV)", "known_error": "The permittivity was 5% too high on average, against 36 measured crystals. This inverse capacitance wasn't compared with measurements. A k-mesh twice as fine moved it by up to 0.3 m²/F on ten electrodes. VASP repeated it within 0.5 on five of the six stacks that had a value in both codes.", "errors_from_the_lines_bend_and_any_leak_alone": {"permittivity": 0.006, "inverse_capacitance_m2_per_F": 0.05}, "electronic_permittivity": 3.94, "inverse_interface_capacitance_m2_per_F": 1.4, "added_oxide_thickness_A": 0.5}, "bulk_crystal": {"method": "The dielectric response of the film's bulk crystal in r²SCAN+rVV10, along the film's normal, at 0 K and in a fixed cell", "program": "our DFT code", "known_error": "Against measurements, the electronic value was 5% too high on average (41 crystals). The static one was a median of 5% off (43), but up to 60% too high where a mode is soft, and over three times too high in rutile.", "pressure_at_this_lattice_GPa": 0.2, "static_permittivity": 17.1, "electronic_permittivity": 3.94}, "structure": {"about": "As relaxed above. The first 90 atoms are the film's.", "cell_in_the_plane_A": [[5.308, 0.0], [0.0, 7.359]], "symbols": "O O O Y Al Al Y O O O O O O Y Al Al Y O O O O O O Y Al Al Y O O O O O O Y Al Al Y O O O O O O Y Al Al Y O O O O O O Y Al Al Y O O O O O O Y Al Al Y O O O O O O Y Al Al Y O O O O O O Y Al Al Y O O O O Ir O O Ir O O Ir O O Ir O O Ir O O Ir O O Ir O O Ir O O Ir O O Ir O O Ir O O Ir O O Ir O O Ir O O Ir O O Ir O O Ir O O Ir O", "positions_A": "1.80 3.59 43.11; 1.80 0.06 43.11; -0.19 5.51 42.74; 2.82 1.83 42.27; 0.24 7.26 42.17; 0.24 3.75 42.17; 2.79 5.51 42.48; 5.17 1.83 42.13; 3.84 3.92 41.17; 3.84 7.09 41.17; 1.10 3.96 40.61; 1.10 7.05 40.61; 2.53 1.83 40.08; 5.06 5.51 39.66; 2.68 -0.02 39.64; 2.68 3.68 39.64; 0.26 1.83 39.61; 2.82 5.51 39.20; 4.22 3.33 38.56; 4.22 0.33 38.56; 1.58 3.34 38.10; 1.58 0.32 38.10; 0.13 5.51 37.47; 2.94 1.83 37.10; 0.02 0.00 37.04; 0.02 3.66 37.04; 2.40 5.51 36.98; 5.21 1.83 36.60; 3.77 3.99 35.97; 3.77 7.02 35.97; 1.12 3.99 35.52; 1.12 7.02 35.52; 2.56 1.83 34.88; 5.05 5.51 34.52; 2.68 -0.01 34.45; 2.68 3.67 34.45; 0.30 1.83 34.39; 2.79 5.51 34.02; 4.23 3.34 33.38; 4.23 0.31 33.38; 1.58 3.34 32.93; 1.58 0.31 32.93; 0.13 5.51 32.30; 2.95 1.83 31.93; 0.02 -0.01 31.87; 0.02 3.67 31.87; 2.40 5.51 31.81; 5.22 1.83 31.43; 3.77 3.99 30.80; 3.77 7.02 30.80; 1.12 3.99 30.35; 1.12 7.02 30.35; 2.56 1.83 29.71; 5.05 5.51 29.34; 2.67 -0.02 29.28; 2.67 3.67 29.28; 0.30 1.83 29.22; 2.79 5.51 28.84; 4.23 3.35 28.21; 4.23 0.31 28.21; 1.58 3.34 27.78; 1.58 0.30 27.76; 0.13 5.51 27.13; 2.95 1.82 26.76; 0.02 -0.01 26.70; 0.03 3.67 26.70; 2.41 5.50 26.62; 5.22 1.83 26.28; 3.80 3.96 25.58; 3.78 7.03 25.61; 1.14 4.01 25.23; 1.11 7.05 25.16; 2.57 1.81 24.55; 5.08 5.52 24.17; 2.66 -0.01 24.09; 2.62 3.65 24.12; 0.20 1.80 24.05; 2.76 5.50 23.73; 4.08 3.37 22.81; 4.19 0.34 22.98; 1.41 3.22 22.78; 1.52 0.31 22.53; 0.00 5.51 21.99; 2.87 1.83 21.61; 0.07 7.30 21.34; 0.20 3.70 21.48; 2.85 5.47 21.50; 5.22 1.87 20.81; 1.71 4.01 20.46; 3.75 7.09 20.47; 2.17 4.05 6.00; 3.51 4.94 7.04; 3.42 3.14 7.89; 2.59 5.56 8.62; 0.88 4.92 9.40; 4.55 4.23 10.26; 1.90 4.23 10.93; 3.54 4.92 11.78; 3.40 3.16 12.64; 2.52 5.61 13.29; 0.89 4.91 14.15; 4.56 4.23 15.02; 1.91 4.22 15.67; 3.54 4.92 16.54; 3.46 3.14 17.34; 2.54 5.57 18.06; 0.88 4.89 18.90; 4.53 4.19 19.92; 3.94 6.50 6.00; 5.28 0.04 7.04; 5.19 5.60 7.89; 4.36 0.65 8.62; 2.65 0.01 9.40; 1.01 6.68 10.26; 3.67 6.68 10.94; 0.00 0.01 11.79; 5.17 5.61 12.64; 4.29 0.70 13.30; 2.65 7.37 14.15; 1.02 6.67 15.00; 3.67 6.67 15.66; 5.31 0.01 16.50; 5.17 5.64 17.39; 4.30 0.72 17.96; 2.69 0.03 18.82; 1.15 6.66 19.92; 0.40 1.59 6.00; 1.74 2.49 7.04; 1.66 0.69 7.89; 0.82 3.10 8.62; 4.42 2.47 9.40; 2.78 1.78 10.26; 0.13 1.78 10.94; 1.77 2.46 11.78; 1.63 0.70 12.64; 0.75 3.15 13.29; 4.42 2.47 14.15; 2.78 1.77 15.01; 0.15 1.77 15.64; 1.77 2.46 16.53; 1.63 0.67 17.33; 0.76 3.16 18.05; 4.44 2.45 18.89; 2.68 1.85 19.48"}, "notes_on_the_results": {"warnings": ["At the interface, 1 O of the film's atoms lost at least half of their bonds within it."]}, "run_times": ["structure search with the learned potential PET-MAD and D3 (144 atoms): 567 s on 16 vCPUs (AMD EPYC).", "r²SCAN+rVV10 relaxation of the stack in our DFT code (144 atoms): 449 s on 32 vCPUs (AMD EPYC).", "r²SCAN+rVV10 gating of the stack with frozen ions in our DFT code (144 atoms): 1,344 s on 16 vCPUs (Intel Xeon).", "r²SCAN+rVV10 gating of the stack with relaxed ions in our DFT code (144 atoms): 1,789 s on 32 vCPUs (AMD EPYC).", "r²SCAN+rVV10 dielectric response of the bulk crystal in our DFT code (20 atoms): 76 s on 16 vCPUs (AMD EPYC)."]}